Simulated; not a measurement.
{"formula": "Mn6FeSnN2", "space_group": "P4/mmm", "property": "optical response and colour of a metal", "method": {"name": "r²SCAN", "program": "dft", "known_error": "In our tests on 21 metals, its reflectance near 633 nm missed the measured one by 4 percentage points in the median, but by 19 to 28 in copper, TiN and AuAl₂, and in an earlier test by 38 in VN."}, "notes": ["The spectrum is that of independent particles, without local fields or spin–orbit coupling. The free electrons' damping isn't calculated, but taken as 0.1 eV. The transitions between bands are smeared by 0.1 eV, and their lifetimes, which would smooth peaks and dips, are left out.", "A reflectance is a flat surface's at normal incidence, and the colour is that of its mirror reflection in daylight. They and ε are means over polarisations. The film is free-standing and has that mean ε, and the sunlight is AM1.5G. The sphere is far smaller than the wavelength, and a value for a range is a mean over photon energy.", "These are the figures of the magnetic order that is given, and can change much with that order. The plasma energy and colour can be far off if the moments are false.", "The lowest plasmon is taken as the first energy at which ε₁ rises through zero with an ε₂ under 2, or under 5 if that zero is sharp. The strongest peak of energy loss can lie far higher. Over 8 eV ε₁ often grazes zero, so the plasmon can be many eV wide, and another zero could have counted. Its energy hasn't been tested against measurement.", "The remaining notes are on the crystal's structure and ground state.", "r²SCAN can give a metal moments that are too large, or that the real one lacks, and can choose the wrong order.", "r²SCAN's large moments on Mn made several metals' volumes over 5% too large in our tests.", "r²SCAN puts the magnetic metals Cr, Fe and Co too low in energy beside many of their compounds, so this crystal's energy above the hull may be too high."], "structure": {"cell": {"a": 4.027, "c": 7.948}, "sites": [["Mn", "1a", 0, 0, 0], ["Mn", "1b", 0, 0, 0.5], ["Mn", "4i", 0, 0.5, 0.2367], ["Fe", "1c", 0.5, 0.5, 0], ["Sn", "1d", 0.5, 0.5, 0.5], ["N", "2g", 0, 0, 0.2515]], "relaxed_in": "r²SCAN", "starting_structure": "a calculated one, made by putting other elements into a structure from the Materials Project or the Crystallography Open Database and relaxing it with the learned potential PET-OMat"}, "values": {"unscreened_plasma_energy_of_free_electrons_eV": 3.12, "least_unscreened_plasma_energy_over_polarisations_eV": 3.01, "polarisation_of_plasmon_and_onset": "none, as they are those of the mean ε", "lowest_plasmon_eV": 15.2, "interband_onset_eV": null, "reflectance_percent": {"450 nm": 46, "550 nm": 47, "633 nm": 50, "650 nm": 50}, "permittivity_at_633_nm": {"ε1": 1.9, "ε2": 17}, "interband_ε2": {"0.5 eV": 55, "0.75 eV": 31, "1 eV": 29, "1.25 eV": 24, "1.5 eV": 19, "2 eV": 17, "3 eV": 13, "5 eV": 8.2}, "colour_CIELAB": {"L*": 74, "a*": 2, "b*": 2, "C*": 3}, "sunlight_absorbed_by_an_opaque_piece_percent": 48, "daylight_through_a_10_nm_film_percent": 29, "width_of_hyperbolic_range_eV": 0.0, "absorption_of_a_small_sphere_in_water_um2_per_um3": {"400 to 700 nm": 16, "700 to 1350 nm": 6.2}, "mean_interband_ε2_from_800_to_2500_nm": 29}, "ground_state": {"method": "r²SCAN", "program": "dft", "energy_above_hull_meV_per_atom": 23, "magnetic_order": "ferrimagnetic"}, "notes_on_the_results": {"notes": ["The free electrons' plasma energy is 3.12 eV (3.2 across c and 3.0 along c). The mean ε₁ first rises through zero at 0.86 eV, but with an ε₂ of 30 that is too damped to count as a plasmon. The lowest zero that is sharp, or has little loss, is the plasmon at 15.20 eV.", "The mean ε₂ of the transitions between bands is already over 1 at 0.3 eV, the lowest energy that is looked at, so no onset is given. A clear window, in which it stays under 1 just above the plasmon, is looked for only where the plasmon lies under 5 eV.", "The absorption of a small sphere of it in water has no strong, clear peak between 0.5 and 5 eV, but rises to 57 μm² per μm³ by 5 eV. The sphere's plasmon needs ε₁ near −3.5 and a small ε₂.", "From 4.45 eV to 5.52 eV, ε₁ is negative for one polarisation and positive for another, and that is the widest of several such stretches. But to count as hyperbolic it has to be larger in size than ε₂ in both, and no such range is 0.05 eV wide. Within that stretch it comes nearest at 5.28 eV, where ε is −1.1 + 7.1i across c and 1.3 + 8.1i along c."]}, "run_times": {"this_property": ["r²SCAN single point with independent-particle optics (10 atoms, 648 k-points, 324-point k-mesh for the optics, 152 bands, k·p interpolation between the k-points, spin-polarised): 2.8 min on 4 vCPUs (AMD EPYC)."]}}